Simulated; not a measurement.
{"formula": "C2H5NaO6P2Zn", "space_group": "P2_1/c", "property": "electric field gradients and quadrupole couplings", "method": {"name": "r²SCAN+rVV10", "program": "dft", "known_error": "In our tests on 74 crystals, 83 quadrupole couplings of various elements lay typically 10% from the measured ones, and within 25% four times in five, though small ones can be far off."}, "notes": ["The gradients are for atoms at rest. Vzz is the tensor's principal value of largest size. A coupling is the size of eQVzz/h, for the isotope's tabulated quadrupole moment Q (Stone, IAEA, INDC(NDS)-0833, 2021). A site's number counts its element's sites in the structure's order.", "Our tests had no ²H. Where water or a CH₃, NH₃ or NH₄ group turns, a measured coupling is an average, and can be far smaller.", "The remaining notes are on the crystal's structure and ground state.", "The gap in r²SCAN+rVV10 is typically 20 to 30% too narrow, by our tests."], "caution": "Some of these results are doubtful; see the notes after them.", "structure": {"cell": {"a": 5.235, "b": 16.1, "c": 9.866, "beta": 120.79}, "sites": [["Na", "4e", 0.2431, 0.1501, 0.3197], ["Zn", "4e", 0.4801, 0.6882, 0.3931], ["H", "4e", 0.0944, 0.5623, 0.5933], ["H", "4e", 0.2216, 0.6097, 0.7775], ["H", "4e", 0.2348, 0.5122, 0.9753], ["H", "4e", 0.2665, 0.1233, 0.675], ["H", "4e", 0.3825, 0.093, 0.869], ["C", "4e", 0.2525, 0.6078, 0.6759], ["C", "4e", 0.4265, 0.0842, 0.7727], ["P", "4e", 0.1563, 0.7082, 0.5811], ["P", "4e", 0.3345, 0.5231, 0.2192], ["O", "4e", 0.0152, 0.5382, 0.1723], ["O", "4e", 0.1478, 0.2355, 0.9459], ["O", "4e", 0.1476, 0.7005, 0.4231], ["O", "4e", 0.3802, 0.5425, 0.0753], ["O", "4e", 0.3987, 0.7309, 0.19], ["O", "4e", 0.4336, 0.0756, 0.1447]], "relaxed_in": "r²SCAN+rVV10", "starting_structure": "a measured one from the Crystallography Open Database"}, "values": {"sites": {"Na": {"Vzz_1e21_V_per_m2": -1.18, "asymmetry": 0.91, "Vzz_axis": "towards a neighbouring O", "isotope": "23Na", "quadrupole_coupling_size_MHz": 2.96, "highest_NQR_line_MHz": 1.67}, "Zn": {"Vzz_1e21_V_per_m2": 2.48, "asymmetry": 0.62, "isotope": "67Zn", "quadrupole_coupling_size_MHz": 7.31, "highest_NQR_line_MHz": 2.06}, "H1": {"Vzz_1e21_V_per_m2": 2.7, "asymmetry": 0.03, "isotope": "2H", "quadrupole_coupling_size_MHz": 0.187, "highest_NQR_line_MHz": 0.141}, "H2": {"Vzz_1e21_V_per_m2": 2.75, "asymmetry": 0.04, "isotope": "2H", "quadrupole_coupling_size_MHz": 0.19, "highest_NQR_line_MHz": 0.145}, "H3": {"Vzz_1e21_V_per_m2": 2.41, "asymmetry": 0.12, "isotope": "2H", "quadrupole_coupling_size_MHz": 0.166, "highest_NQR_line_MHz": 0.13}, "H4": {"Vzz_1e21_V_per_m2": 2.71, "asymmetry": 0.04, "isotope": "2H", "quadrupole_coupling_size_MHz": 0.187, "highest_NQR_line_MHz": 0.142}, "H5": {"Vzz_1e21_V_per_m2": 2.72, "asymmetry": 0.05, "isotope": "2H", "quadrupole_coupling_size_MHz": 0.188, "highest_NQR_line_MHz": 0.144}, "C1": {"Vzz_1e21_V_per_m2": 1.04, "asymmetry": 0.41}, "C2": {"Vzz_1e21_V_per_m2": 0.82, "asymmetry": 0.13}, "P1": {"Vzz_1e21_V_per_m2": -2.36, "asymmetry": 0.26}, "P2": {"Vzz_1e21_V_per_m2": 4.07, "asymmetry": 0.49}, "O1": {"Vzz_1e21_V_per_m2": 7.3, "asymmetry": 0.37, "isotope": "17O", "quadrupole_coupling_size_MHz": 4.52, "highest_NQR_line_MHz": 1.32}, "O2": {"Vzz_1e21_V_per_m2": 8.88, "asymmetry": 0.47, "isotope": "17O", "quadrupole_coupling_size_MHz": 5.5, "highest_NQR_line_MHz": 1.59}, "O3": {"Vzz_1e21_V_per_m2": 9.07, "asymmetry": 0.44, "isotope": "17O", "quadrupole_coupling_size_MHz": 5.61, "highest_NQR_line_MHz": 1.63}, "O4": {"Vzz_1e21_V_per_m2": 10.9, "asymmetry": 0.9, "isotope": "17O", "quadrupole_coupling_size_MHz": 6.75, "highest_NQR_line_MHz": 1.81}, "O5": {"Vzz_1e21_V_per_m2": 8.44, "asymmetry": 0.49, "isotope": "17O", "quadrupole_coupling_size_MHz": 5.23, "highest_NQR_line_MHz": 1.5}, "O6": {"Vzz_1e21_V_per_m2": 8.54, "asymmetry": 0.38, "isotope": "17O", "quadrupole_coupling_size_MHz": 5.28, "highest_NQR_line_MHz": 1.54}}}, "ground_state": {"method": "r²SCAN+rVV10", "program": "dft", "energy_above_hull_meV_per_atom": 30, "magnetic_order": "none"}, "notes_on_the_results": {"notes": ["Where the asymmetry is near 1, Vzz's sign and axis say little."]}, "run_times": {"this_property": ["r²SCAN+rVV10 single point with electric field gradients (68 atoms, 56 k-points): 30 s on 16 vCPUs (AMD EPYC)."]}}